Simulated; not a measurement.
{"material": "Zn0.67Mg0.33O with Ca on 8.33% of the cation sites, stress-free", "series": ["Wurtzites with 4 Ca on cation sites, in a cell of 48 formula units, stress-free: the host changes", "Zn0.67Mg0.33O with 4 X on cation sites, in a cell of 48 formula units, stress-free: the element X changes", "Zn0.67Mg0.33O with n Ca on cation sites, in a cell of 48 formula units, stress-free: the number n changes"], "method": "Plane-wave PAW DFT in our DFT code, with static nuclei, in a neutral periodic cell of 48 formula units, Zn28Mg16Ca4O48. Structures were searched with the learned potential PET-MAD, which also proposed the steps, and relaxed on r²SCAN+rVV10's forces at the k-point (¼, ¼, ¼). Values in r²SCAN, PBEsol and LDA are each relaxed again in that functional, on its own lattice, and HSE06's are single points on the r²SCAN+rVV10 structures. Energies, gaps and charges are taken on four k-points that include Γ, after a search for lower electronic states, which also tries spin in the main method, and in the others if the gap is narrow. A gap is between the last filled and the first empty level there, a defect's included. The smooth cutoff is centred at 570 eV, or 510 eV in HSE06. The cell's size and c/a are free, and it keeps its hexagonal or cubic shape. The cations are in one fixed quasi-random arrangement. Coordinations are Hoppe's effective ones, with their weighted bond lengths. The layered structure is the wurtzite's own cell, relaxed with each column's mean buckling held at zero, so it needn't be a minimum. Rock salt and zinc blende have a quasi-random arrangement of their own. Two cells' levels are lined up by the mean electrostatic potential at their O atoms. There is no vibrational, surface or interface energy.", "known_errors": ["The checks against measurements give mean differences, for r²SCAN+rVV10 unless another method is named. Our marks were set beforehand. A value's is in brackets, and changes between compositions or stresses have to be within 50% of their size, with 80% going the right way.", "The lattice constant a, against AlScN and GaScN films: 0.8% off on 13 values (mark 1%); the changes are 31% off; 9 of 9 go the right way. This met our marks.", "The ratio c/a, against AlScN, AlBN, GaScN and ZnMgO films: 0.9% off on 20 values (mark 1.5%); the changes are 33% off; 12 of 12 go the right way. This met our marks.", "The HSE06 gap, against AlScN, AlBN, AlYN and ZnMgO films: 12% off on 13 values (mark 10%); the changes are 39% off; 7 of 8 go the right way. This missed our marks.", "The dopant's share past which rock salt is lower than wurtzite, against where it first appears in films: 33% off on 4 values (mark 25%). This missed our marks. It's 49% against 35 to 40% in AlScN, 37% against 58% in ZnMgO, and 19% against 30% in AlCrN.", "Other dopants weren't checked, nor the effects of vacancies or strain.", "VASP's r²SCAN+rVV10 differs by 1% on 7 energies (of 339 meV per formula unit on average).", "In undoped crystals, on 33 energies (of 350 meV per formula unit on average), the differences from the RPA are 3% for r²SCAN+rVV10, 5% for r²SCAN, 9% for PBEsol, 6% for LDA and 4% for HSE06.", "A doped cell's stress-free phases are searched twice, the second time harder. So a lower form may remain.", "Another quasi-random arrangement of the dopants changed 36 energies between phases by 5% on average, and 27 meV per formula unit at most."], "energy_over_the_wurtzite_phase_meV_per_formula_unit": {"layered hexagonal (held flat)": {"r²SCAN+rVV10": 30.3, "r²SCAN": 41.5, "PBEsol": 40.8, "LDA": 33.4, "HSE06": 54.9, "methods_agree_on_the_sign": "yes"}, "rock salt": {"r²SCAN+rVV10": -18.8, "r²SCAN": 29.6, "PBEsol": 33.7, "LDA": 7.0, "HSE06": 80.9, "methods_agree_on_the_sign": "no"}, "zinc blende": {"r²SCAN+rVV10": 31.6, "r²SCAN": 31.7, "PBEsol": 27.5, "LDA": 27.0, "HSE06": 35.5, "methods_agree_on_the_sign": "yes"}}, "lowest_of_these": {"r²SCAN+rVV10": "rock salt", "r²SCAN": "wurtzite", "PBEsol": "wurtzite", "LDA": "wurtzite", "HSE06": "wurtzite"}, "changes": {"from": "ZnO with Mg on 33.3% of the cation sites, stress-free", "the layered hexagonal (held flat) phase's energy over the wurtzite phase's, in meV per formula unit": {"r²SCAN+rVV10": -11.9, "r²SCAN": -12.2, "PBEsol": -14.5, "LDA": -16.5, "HSE06": -12.5, "methods_agree_on_the_sign": "yes"}, "the rock salt phase's energy over the wurtzite phase's, in meV per formula unit": {"r²SCAN+rVV10": -34.3, "r²SCAN": -35.4, "PBEsol": -39.2, "LDA": -43.8, "HSE06": -35.7, "methods_agree_on_the_sign": "yes"}, "the zinc blende phase's energy over the wurtzite phase's, in meV per formula unit": {"r²SCAN+rVV10": 3.2, "r²SCAN": 2.9, "PBEsol": 2.9, "LDA": 3.2, "HSE06": 1.9, "methods_agree_on_the_sign": "too close to tell"}, "the wurtzite phase's gap, in eV": {"r²SCAN+rVV10": 0.17, "r²SCAN": 0.17, "PBEsol": 0.19, "LDA": 0.18, "HSE06": 0.13, "methods_agree_on_the_sign": "yes"}, "the wurtzite phase's last filled and first empty levels, in eV": {"HSE06": [-0.17, -0.03]}}, "phases": {"wurtzite": {"search": "PET-MAD relaxed 51 starts, of which 51 kept this phase, and r²SCAN+rVV10 refined 2.", "r²SCAN+rVV10": {"a_A": 3.288, "c_A": 5.16, "c_over_a": 1.569, "mean_u": 0.3878, "least_and_most_buckling_of_a_column_A": [0.45, 0.62], "volume_per_cation_site_A3": 24.16, "by_element": {"Zn": {"coordination": 4.0, "bond_A": 1.976, "bader_charge_e": 1.27}, "Mg": {"coordination": 4.0, "bond_A": 1.968, "bader_charge_e": 1.73}, "Ca": {"coordination": 4.0, "bond_A": 2.192, "bader_charge_e": 1.52}, "O": {"coordination": 3.9, "bond_A": 1.982, "bader_charge_e": -1.45}}}, "r²SCAN": {"a_A": 3.296, "c_A": 5.182}, "PBEsol": {"a_A": 3.292, "c_A": 5.184}, "LDA": {"a_A": 3.253, "c_A": 5.118}, "gap_eV": {"r²SCAN+rVV10": 2.2, "r²SCAN": 2.24, "PBEsol": 1.67, "LDA": 1.77, "HSE06": 3.47}}, "layered hexagonal (held flat)": {"r²SCAN+rVV10": {"a_A": 3.485, "c_A": 4.366, "c_over_a": 1.253, "mean_u": 0.5, "least_and_most_buckling_of_a_column_A": [0.0, 0.0], "volume_per_cation_site_A3": 22.95, "by_element": {"Zn": {"coordination": 4.6, "bond_A": 2.045, "bader_charge_e": 1.29}, "Mg": {"coordination": 4.7, "bond_A": 2.038, "bader_charge_e": 1.74}, "Ca": {"coordination": 4.9, "bond_A": 2.213, "bader_charge_e": 1.5}, "O": {"coordination": 4.6, "bond_A": 2.052, "bader_charge_e": -1.46}}}, "r²SCAN": {"a_A": 3.493, "c_A": 4.38}, "PBEsol": {"a_A": 3.49, "c_A": 4.385}, "LDA": {"a_A": 3.449, "c_A": 4.324}, "gap_eV": {"r²SCAN+rVV10": 2.0, "r²SCAN": 2.05, "PBEsol": 1.47, "LDA": 1.58, "HSE06": 3.25}, "last_filled_and_first_empty_levels'_shifts_from_the_wurtzite_phase_eV": {"HSE06": [0.34, 0.12]}}, "rock salt": {"search": "PET-MAD relaxed 51 starts, of which 51 kept this phase, and r²SCAN+rVV10 refined 2.", "r²SCAN+rVV10": {"a_A": 4.283, "volume_per_cation_site_A3": 19.64, "by_element": {"Zn": {"coordination": 5.9, "bond_A": 2.136, "bader_charge_e": 1.31}, "Mg": {"coordination": 5.9, "bond_A": 2.111, "bader_charge_e": 1.75}, "Ca": {"coordination": 6.0, "bond_A": 2.254, "bader_charge_e": 1.5}, "O": {"coordination": 5.9, "bond_A": 2.134, "bader_charge_e": -1.47}}}, "r²SCAN": {"a_A": 4.295}, "PBEsol": {"a_A": 4.294}, "LDA": {"a_A": 4.241}, "gap_eV": {"r²SCAN+rVV10": 2.5, "r²SCAN": 2.49, "PBEsol": 1.78, "LDA": 2.0, "HSE06": 3.66}, "last_filled_and_first_empty_levels'_shifts_from_the_wurtzite_phase_eV": {"HSE06": [0.39, 0.57]}}, "zinc blende": {"search": "PET-MAD relaxed 51 starts, of which 51 kept this phase, and r²SCAN+rVV10 refined 2.", "r²SCAN+rVV10": {"a_A": 4.59, "volume_per_cation_site_A3": 24.18, "by_element": {"Zn": {"coordination": 4.0, "bond_A": 1.976, "bader_charge_e": 1.26}, "Mg": {"coordination": 4.0, "bond_A": 1.964, "bader_charge_e": 1.73}, "Ca": {"coordination": 4.0, "bond_A": 2.192, "bader_charge_e": 1.52}, "O": {"coordination": 3.9, "bond_A": 1.981, "bader_charge_e": -1.44}}}, "r²SCAN": {"a_A": 4.603}, "PBEsol": {"a_A": 4.601}, "LDA": {"a_A": 4.544}, "gap_eV": {"r²SCAN+rVV10": 2.13, "r²SCAN": 2.17, "PBEsol": 1.6, "LDA": 1.71, "HSE06": 3.39}, "last_filled_and_first_empty_levels'_shifts_from_the_wurtzite_phase_eV": {"HSE06": [-0.02, -0.1]}}}, "r²SCAN+rVV10_structure_of_the_wurtzite_phase": {"cell_A": [[9.865, 0.0, 0.0], [0.0, 11.391, 0.0], [0.0, 0.0, 10.321]], "fractional_positions": {"Zn": "0.0019 0.9986 0.9999; 0.1684 0.2443 0.0057; 0.9989 0.1624 0.2459; 0.0015 0.9971 0.4965; 0.1653 0.2466 0.4957; 0.0022 0.1529 0.7503; 0.1710 0.9196 0.2505; 0.0057 0.5047 0.4995; 0.0018 0.6737 0.7585; 0.1702 0.9172 0.7506; 0.3373 0.1674 0.2533; 0.5024 0.4167 0.2562; 0.5012 0.2488 0.5015; 0.3339 0.5012 0.0106; 0.4978 0.7574 0.0011; 0.5015 0.9180 0.2478; 0.4984 0.7527 0.4994; 0.4979 0.9162 0.7525; 0.8346 0.2459 0.0018; 0.6620 0.1672 0.2475; 0.6651 0.9982 0.4998; 0.8333 0.2370 0.4956; 0.6625 0.1611 0.7512; 0.8269 0.9216 0.2496; 0.6633 0.5054 0.5013; 0.8341 0.7524 0.5083; 0.6631 0.6758 0.7469; 0.8326 0.9214 0.7486", "Mg": "0.1674 0.4104 0.2478; 0.9992 0.4951 0.0101; 0.1718 0.7519 0.9936; 0.1681 0.7526 0.5100; 0.3299 0.0009 0.0020; 0.4922 0.2483 0.9964; 0.3341 0.9991 0.4968; 0.3344 0.1584 0.7468; 0.4948 0.4174 0.7418; 0.3380 0.6722 0.2507; 0.3347 0.5033 0.4929; 0.3403 0.6671 0.7502; 0.6663 0.0031 0.9972; 0.8317 0.4098 0.2651; 0.8307 0.7611 0.9932; 0.6632 0.6725 0.2556", "Ca": "0.1749 0.4113 0.7560; 0.9982 0.6742 0.2430; 0.8336 0.4081 0.7273; 0.6615 0.5017 0.9971", "O": "0.9997 0.9960 0.1929; 0.1682 0.2437 0.1976; 0.0012 0.1622 0.4375; 0.1684 0.4149 0.4431; 0.0027 0.9902 0.6883; 0.1661 0.2295 0.6859; 0.0021 0.1645 0.9434; 0.1674 0.4147 0.9710; 0.9958 0.4851 0.2003; 0.1860 0.7600 0.1827; 0.0016 0.6723 0.4560; 0.1688 0.9151 0.4429; 0.0079 0.5171 0.6894; 0.1722 0.7503 0.7022; 0.9985 0.6665 0.9587; 0.1677 0.9177 0.9422; 0.3360 0.0036 0.1931; 0.4986 0.2541 0.1888; 0.3359 0.1656 0.4446; 0.5011 0.4153 0.4480; 0.3352 0.9964 0.6880; 0.4982 0.2487 0.6947; 0.3305 0.1630 0.9384; 0.4790 0.4085 0.9319; 0.3346 0.5027 0.2047; 0.5009 0.7519 0.1933; 0.3308 0.6705 0.4419; 0.4998 0.9175 0.4398; 0.3446 0.5094 0.6808; 0.4977 0.7552 0.6899; 0.3367 0.6648 0.9425; 0.4971 0.9230 0.9446; 0.6634 0.0040 0.1883; 0.8312 0.2474 0.1964; 0.6628 0.1639 0.4396; 0.8336 0.4128 0.4615; 0.6629 0.9965 0.6923; 0.8338 0.2195 0.6845; 0.6629 0.1694 0.9439; 0.8467 0.4078 0.9427; 0.6705 0.5026 0.2138; 0.8124 0.7618 0.1826; 0.6681 0.6711 0.4466; 0.8321 0.9169 0.4424; 0.6513 0.5108 0.6954; 0.8349 0.7537 0.7002; 0.6645 0.6861 0.9370; 0.8334 0.9254 0.9401"}}, "run_times": ["one phase's search with PET-MAD, and its r²SCAN+rVV10 relaxations in our DFT code, 6 runs (96 atoms): 90 to 155 s each on 8 vCPUs (AMD EPYC, AMD EPYC 9755, Intel Xeon).", "one route's r²SCAN+rVV10 relaxations and elastic bands in our DFT code, with starts and steps from PET-MAD (96 atoms): 701 s on 8 vCPUs (AMD EPYC 9755).", "r²SCAN+rVV10 single points in our DFT code, with a search for lower electronic states and Bader charges (96 atoms): 785 s on 8 vCPUs (AMD EPYC 9755).", "the phases, bands and saddle relaxed again in r²SCAN, in our DFT code, with steps from PET-MAD (96 atoms): 541 s on 8 vCPUs (AMD EPYC 9755).", "r²SCAN single points in our DFT code, with a search for lower electronic states (96 atoms): 166 s on 8 vCPUs (AMD EPYC 9755).", "the phases, bands and saddle relaxed again in PBEsol, in our DFT code, with steps from PET-MAD (96 atoms): 367 s on 8 vCPUs (AMD EPYC 9755).", "PBEsol single points in our DFT code, with a search for lower electronic states (96 atoms): 106 s on 8 vCPUs (AMD EPYC 9755).", "the phases, bands and saddle relaxed again in LDA, in our DFT code, with steps from PET-MAD (96 atoms): 375 s on 8 vCPUs (AMD EPYC 9755).", "LDA single points in our DFT code, with a search for lower electronic states (96 atoms): 189 s on 8 vCPUs (AMD EPYC 9755).", "HSE06 single points in our DFT code, with a search for lower electronic states (96 atoms): 41 s on one H100."]}